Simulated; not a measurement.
{"molecule": "PtBr4", "what": "How platinum tetrabromide ionises, takes up an electron and breaks into ions, in the gas", "formula": "Br4Pt", "about": "Each species is calculated as one molecule in vacuum, in its lowest form found. Molecules are chosen to fill series, and some have never been made.", "series": ["The ions of MBr4, in the gas", "The ions of PtX4, in the gas", "The ions of PtBrₙ, in the gas", "Ions by the loss of Br from MBr4, in the gas", "Ions by the loss of X from PtX4, in the gas", "Ions by the loss of Br from PtBrₙ, in the gas"], "method": {"program": "PySCF 2.15.1, with density fitting. Our own code converges most of its orbitals, by direct minimisation, moves the atoms, and does some of its sums in a faster order.", "structures": "Relaxed in ωB97X-D3(BJ) and def2-TZVP (def2-SVP on C and H past 12 atoms), with core potentials beyond Kr, and with diffuse s and p functions for an anion. Differences of its forces gave the harmonic vibrations. Hirshfeld's charges and spins rest on spherical, spin-restricted Hartree–Fock atoms in their ground configurations, with fractional fillings.", "search": "A neutral's shapes, conformers and spins were searched with the learned potential OrbMol-v2, and then with DFT. Each ion was relaxed in its likely spins, first in def2-SVP, from the neutral's structure, from forms that the potential proposed and, with up to 8 atoms, from stretched and bent ones. It's the lowest form that any start reached, even if its bonds changed. Other isomers weren't searched for, and may lie lower. For PtBr4⁺, a low form with other bonds that the search had passed over was then tried in ωB97M-V. Whatever its spin, such a further form is given only if, with the shared terms, it's over 0.05 eV below the first in ωB97M-V, and below it in another functional too.", "energies": "Differences of single points on those structures, with all electrons and scalar relativity (X2C), in x2c-TZVPPall with diffuse s, p and d functions (on H, x2c-TZVPall with a diffuse s). Each electronic state is the lowest found in ωB97X-D3(BJ), and the other methods start from it. Open shells are unrestricted, and so is a singlet where that was found to lower it. The main method is ωB97M-V, whose VV10 term is added after convergence, and B2GP-PLYP is a double hybrid. Each species has the spin that is lowest in ωB97M-V, unless all three other functionals put another lower. PBE0, and r²SCAN more so, tend to spread a hole or an extra electron too widely, which makes such ions too stable. An anion counts only if it holds its electron, in ωB97M-V and at its own structure, since the energy of one that doesn't depends on the basis.", "CCSD(T)": "On BHandHLYP's determinant of the same state, in x2c-QZVPPall with diffuse s to f functions (on H, x2c-TZVPPall with diffuse s and p). The empty orbitals are cut to the natural ones with fillings over about 10⁻⁴, and MP2 adds the rest. The valence is correlated, with the outer core of groups 1 to 12 and the filled d shell of groups 13 and 14. It isn't extrapolated to a complete basis.", "shared_terms": "Every method's value includes the same spin–orbit shift, from two-component X2C with Boettger's screening, in a split-valence basis, with 30% exact and 70% non-collinear Slater exchange, whose spin part is scaled where a transition metal's spin would otherwise change. In tests that scaling itself lowered a state by up to 0.14 eV (2% of an ionisation energy), and which states had it isn't recorded. The shift can also miss much of a degenerate level's lowering, which matters most in small radicals of heavy metals. Adiabatic values and thresholds are for 0 K, with the same unscaled zero-point energies. Vertical ones have none. An affinity is positive where the anion lies below the neutral.", "neutrals_whose_search_was_refined_in_PBE0-D3(BJ)_in_dft": ["PtBr4", "PtBr3"]}, "checks_against_measurements": ["On 24 measured vertical ionisation energies of transition metals' compounds (d⁰ and d¹⁰ halides and oxides, metallocenes and two carbonyls), ωB97M-V is off by a mean of 0.22 eV (2.3%), which passes the limit of 5% that was set beforehand, as do its trends. It had no case like this one, so this counts as unchecked.", "On 23 measured adiabatic ionisation energies of transition metals' compounds (small oxides, carbonyls, Cp compounds and three monofluorides), ωB97M-V is off by a mean of 0.22 eV (2.9%), which passes the limit of 5% that was set beforehand, as do its trends. It had no case like this one, so this counts as unchecked.", "On 36 measured adiabatic electron affinities of transition metals' compounds (mostly oxides and carbonyls, with only two halides), ωB97M-V is off by a mean of 0.20 eV (9.8%), which passes the limit of 12% that was set beforehand, as do its trends. It had no case like this one, so this counts as unchecked.", "On 14 measured vertical detachment energies (two thirds of them of metal halides' closed-shell anions), ωB97M-V is off by a mean of 0.13 eV (2.7%), but that is too few to judge. It gave no value for 1 more. Its mean signed error is -2.0%, and its largest is 0.22 eV. Its differences between related molecules are 17% off, and 5 of the 5 that are clearly not zero have the right sign. The other methods' mean errors are PBE0-D3(BJ) 11.1% on 14, r²SCAN-D4 15.0% on 14, B2GP-PLYP-D3(BJ) 5.4% on 14, CCSD(T) 1.2% on 14.", "On 16 measured thresholds of dissociative ionisation (of halomethanes, three hydrides and three carbonyls), ωB97M-V is off by a mean of 0.25 eV (2.1%), which passes the limit of 3% that was set beforehand, as do its trends. It had no case like this one, so this counts as unchecked.", "Vertical affinities and the other thresholds have no check of their own."], "check_of_the_search": "120 of these molecules, of up to 25 atoms, were drawn at random and calculated again from other starts, with twice the search. Of 63 main-group ones, 59 kept their ionisation energies and adiabatic affinity within 0.05 eV (about 0.5% of an ionisation energy), and in 1 a value changed by over 0.2 eV or only one search found the ion. Of 57 with a transition metal, 54 kept their ionisation energies and adiabatic affinity within 0.05 eV (about 0.5% of an ionisation energy), and in none a value changed by over 0.2 eV or only one search found the ion.", "check_in_a_second_code": "Psi4 1.11 repeated ωB97M-V's single points for 56 small molecules drawn at random, from its own first guess and with no search for the electronic state. Of 99 adiabatic ionisation energies and affinities, 88 agree within 0.02 eV (about 0.2% of an ionisation energy, or 1% of an affinity), and 9 differ by over 0.1 eV. In 8 of those Psi4's total energies are the higher, as they would be if it stopped in a higher state. The median difference is 0.3 meV. ", "doubts": ["Some of these results are doubtful; see the notes after them."], "ionisation": {"vertical_ionisation_energy": {"eV": {"ωB97M-V": 9.64, "PBE0-D3(BJ)": 9.65, "r²SCAN-D4": 9.38, "B2GP-PLYP-D3(BJ)": 9.91, "CCSD(T)": 9.87}, "agreement": "They agree on its sign, and span 0.53 eV (5% of ωB97M-V's).", "of_which_eV": {"spin–orbit": 0.01}}, "adiabatic_ionisation_energy": {"eV": {"ωB97M-V": 9.41, "PBE0-D3(BJ)": 9.45, "r²SCAN-D4": 9.47, "B2GP-PLYP-D3(BJ)": 9.72, "CCSD(T)": 9.57}, "agreement": "They agree on its sign, and span 0.31 eV (3% of ωB97M-V's).", "of_which_eV": {"zero-point": 0.0, "spin–orbit": 0.0}}, "the_ion's_relaxation_from_the_neutral's_structure_in_ωB97M-V_eV": -0.22, "the_orbital_that_is_emptied_in_ωB97M-V": {"percent_on": {"Br 4p": 100}, "rms_radius_Å": 2.6, "without_that_electron_it_is_a": "quartet"}}, "attachment": {"vertical_electron_affinity": {"eV": {"ωB97M-V": 4.91, "PBE0-D3(BJ)": 4.51, "r²SCAN-D4": 4.3, "B2GP-PLYP-D3(BJ)": 4.35, "CCSD(T)": 4.72}, "agreement": "They agree on its sign, and span 0.61 eV (12% of ωB97M-V's).", "of_which_eV": {"spin–orbit": -0.03}}, "adiabatic_electron_affinity": {"eV": {"ωB97M-V": 5.04, "PBE0-D3(BJ)": 4.59, "r²SCAN-D4": 4.37, "B2GP-PLYP-D3(BJ)": 4.48, "CCSD(T)": 4.85}, "agreement": "They agree on its sign, and span 0.67 eV (13% of ωB97M-V's).", "of_which_eV": {"zero-point": 0.0, "spin–orbit": -0.06}}, "anion's_vertical_detachment_energy": {"eV": {"ωB97M-V": 5.15, "PBE0-D3(BJ)": 4.67, "r²SCAN-D4": 4.41, "B2GP-PLYP-D3(BJ)": 4.55, "CCSD(T)": 4.93}, "agreement": "They agree on its sign, and span 0.74 eV (14% of ωB97M-V's).", "of_which_eV": {"spin–orbit": -0.05}}, "the_ion's_relaxation_from_the_neutral's_structure_in_ωB97M-V_eV": -0.15, "the_extra_electron's_orbital_in_the_relaxed_anion_in_ωB97M-V": {"percent_on": {"Br 4p": 60, "Pt 5d": 40}, "rms_radius_Å": 2.3, "without_that_electron_it_is_a": "triplet"}}, "breaking": {"a_threshold_is": "The least energy that an electron has to bring, for two parts at rest in their lowest forms. An ion can appear later than that, since no barrier or rate of breaking is calculated, and attachment happens only at the molecule's resonances, which aren't calculated either. A negative threshold means that the step gives out energy. To break a bond into neutrals or an ion pair, an electron usually has to excite the molecule first, which can take several eV more than the energy given. Only the breaks that are listed were calculated, and another, such as one within a ligand or the loss of H2 or HX, may need less.", "breaks": [{"parts": [{"species": "PtBr3", "name": "platinum tribromide", "spins": {"PtBr3": "doublet", "PtBr3⁺": "singlet", "PtBr3⁻": "singlet"}, "in_ωB97M-V_eV": {"adiabatic ionisation energy": 9.79, "adiabatic electron affinity": 4.17}}, {"species": "Br", "name": "bromine atom", "spins": {"Br": "doublet", "Br⁺": "triplet", "Br⁻": "singlet"}, "in_ωB97M-V_eV": {"adiabatic ionisation energy": 11.71, "adiabatic electron affinity": 3.23}}], "thresholds": [{"bond dissociation energy at 0 K": "PtBr4 → PtBr3 + Br", "eV": {"ωB97M-V": 1.22, "PBE0-D3(BJ)": 1.67, "r²SCAN-D4": 1.92, "B2GP-PLYP-D3(BJ)": 1.75, "CCSD(T)": 1.41}, "agreement": "They agree on its sign, and span 0.70 eV (57% of ωB97M-V's).", "of_which_eV": {"zero-point": -0.03, "spin–orbit": -0.05}}, {"dissociative ionisation": "e⁻ + PtBr4 → PtBr3⁺ + Br + 2 e⁻", "eV": {"ωB97M-V": 11.02, "PBE0-D3(BJ)": 11.32, "r²SCAN-D4": 11.44, "B2GP-PLYP-D3(BJ)": 11.25, "CCSD(T)": 11.06}, "agreement": "They agree on its sign, and span 0.42 eV (4% of ωB97M-V's).", "of_which_eV": {"zero-point": -0.03, "spin–orbit": 0.04}, "dissociation_energy_of_PtBr4⁺_into_these_in_ωB97M-V_eV": 1.6}, {"dissociative ionisation": "e⁻ + PtBr4 → PtBr3 + Br⁺ + 2 e⁻", "eV": {"ωB97M-V": 12.93, "PBE0-D3(BJ)": 13.42, "r²SCAN-D4": 13.73, "B2GP-PLYP-D3(BJ)": 13.42, "CCSD(T)": 13.08}, "agreement": "They agree on its sign, and span 0.80 eV (6% of ωB97M-V's).", "of_which_eV": {"zero-point": -0.03, "spin–orbit": -0.1}, "dissociation_energy_of_PtBr4⁺_into_these_in_ωB97M-V_eV": 3.52}, {"dissociative attachment": "e⁻ + PtBr4 → PtBr3⁻ + Br", "eV": {"ωB97M-V": -2.95, "PBE0-D3(BJ)": -2.23, "r²SCAN-D4": -1.78, "B2GP-PLYP-D3(BJ)": -2.23, "CCSD(T)": -2.71}, "agreement": "They agree on its sign, and span 1.17 eV (40% of ωB97M-V's).", "of_which_eV": {"zero-point": -0.03, "spin–orbit": 0.13}, "dissociation_energy_of_PtBr4⁻_into_these_in_ωB97M-V_eV": 2.09}, {"dissociative attachment": "e⁻ + PtBr4 → PtBr3 + Br⁻", "eV": {"ωB97M-V": -2.01, "PBE0-D3(BJ)": -1.6, "r²SCAN-D4": -1.41, "B2GP-PLYP-D3(BJ)": -1.48, "CCSD(T)": -1.85}, "agreement": "They agree on its sign, and span 0.60 eV (30% of ωB97M-V's).", "of_which_eV": {"zero-point": -0.03, "spin–orbit": 0.11}, "dissociation_energy_of_PtBr4⁻_into_these_in_ωB97M-V_eV": 3.03}, {"ion pair": "e⁻ + PtBr4 → PtBr3⁺ + Br⁻ + e⁻", "eV": {"ωB97M-V": 7.78, "PBE0-D3(BJ)": 8.06, "r²SCAN-D4": 8.11, "B2GP-PLYP-D3(BJ)": 8.02, "CCSD(T)": 7.8}, "agreement": "They agree on its sign, and span 0.33 eV (4% of ωB97M-V's).", "of_which_eV": {"zero-point": -0.03, "spin–orbit": 0.19}}]}], "notes": ["In ωB97M-V the lowest dissociative ionisation here is e⁻ + PtBr4 → PtBr3⁺ + Br + 2 e⁻, at 11.02 eV. It's the lowest in the other methods too.", "In ωB97M-V the lowest dissociative attachment here is e⁻ + PtBr4 → PtBr3⁻ + Br, at -2.95 eV. It's the lowest in the other methods too."]}, "structures": [{"species": "PtBr4", "spin": "triplet", "⟨S²⟩_in_ωB97M-V": 2.01, "spins_relaxed": ["singlet", "triplet"], "electronic_energies_of_other_low_spins_over_this_one_eV": {"singlet": {"ωB97M-V": 0.06, "PBE0-D3(BJ)": 0.12, "r²SCAN-D4": 0.11, "B2GP-PLYP-D3(BJ)": 0.18, "note": "This is a mixture of spins (⟨S²⟩ is 1.02 in ωB97M-V), so the pure singlet's gap may differ much. It's probably about twice as large."}}, "in_ωB97X-D3(BJ)": {"parts": [{"part": "Pt", "count": 1, "Hirshfeld_charge_e": 0.37, "Hirshfeld_spin": 0.81}, {"part": "Br", "count": 4, "distances_Å": {"Pt–Br": 2.354}, "Hirshfeld_charge_e": -0.09, "Hirshfeld_spin": 0.3}], "angles_degrees": {"Br–Pt–Br": [90, 180]}, "zero_point_energy_eV": 0.093, "harmonic_wavenumbers_cm⁻¹": "18i 43 120 122 123 245 259 295 295", "atoms_Å": "Pt 0.000 0.000 0.000; Br 0.512 -0.576 -2.224; Br 2.026 1.189 0.155; Br -0.515 0.577 2.223; Br -2.023 -1.192 -0.159"}}, {"species": "PtBr4⁺", "spin": "quartet", "⟨S²⟩_in_ωB97M-V": 3.77, "spins_relaxed": ["doublet", "quartet", "sextet"], "electronic_energies_of_other_low_spins_over_this_one_eV": {"doublet": {"ωB97M-V": -0.2, "PBE0-D3(BJ)": 0.17, "r²SCAN-D4": 0.65, "B2GP-PLYP-D3(BJ)": 0.11}}, "starts_relaxed": {"by the learned potential": 40, "by DFT": 17}, "in_ωB97X-D3(BJ)": {"parts": [{"part": "Pt", "count": 1, "Hirshfeld_charge_e": 0.34, "Hirshfeld_spin": 0.61}, {"part": "Br", "count": 2, "distances_Å": {"Pt–Br": 2.333}, "Hirshfeld_charge_e": 0.2, "Hirshfeld_spin": 0.66}, {"part": "Br", "count": 2, "distances_Å": {"Pt–Br": 2.392}, "Hirshfeld_charge_e": 0.13, "Hirshfeld_spin": 0.54}], "angles_degrees": {"Br–Pt–Br": [71, 92, 98, 169]}, "zero_point_energy_eV": 0.093, "harmonic_wavenumbers_cm⁻¹": "43 69 87 103 153 213 255 276 299", "atoms_Å": "Pt 0.000 0.000 0.000; Br 0.508 -0.494 -2.223; Br 1.997 1.193 0.557; Br -0.121 0.701 2.284; Br -2.064 -1.080 -0.136"}}, {"species": "PtBr4⁻", "spin": "doublet", "⟨S²⟩_in_ωB97M-V": 0.76, "spins_relaxed": ["doublet", "quartet"], "starts_relaxed": {"by the learned potential": 34, "by DFT": 9}, "in_ωB97X-D3(BJ)": {"parts": [{"part": "Pt", "count": 1, "Hirshfeld_charge_e": 0.26, "Hirshfeld_spin": 0.62}, {"part": "Br", "count": 2, "distances_Å": {"Pt–Br": 2.365}, "Hirshfeld_charge_e": -0.25, "Hirshfeld_spin": 0.2}, {"part": "Br", "count": 2, "distances_Å": {"Pt–Br": 2.441}, "Hirshfeld_charge_e": -0.38, "Hirshfeld_spin": 0.0}], "angles_degrees": {"Br–Pt–Br": [90, 169, 177]}, "zero_point_energy_eV": 0.088, "harmonic_wavenumbers_cm⁻¹": "13 92 108 108 111 216 239 258 278", "atoms_Å": "Pt 0.000 0.000 0.000; Br 0.644 -0.755 -2.147; Br 2.071 1.280 0.176; Br -0.437 0.380 2.293; Br -2.126 -1.180 -0.217"}}], "notes_on_the_results": {"doubts": ["The singlet of PtBr4 lies too close to its triplet to be sure of its spin.", "The methods disagree on the spin of PtBr4⁺: the doublet is lower in ωB97M-V, by up to 0.20 eV. The relaxed PtBr4⁺ is taken as the quartet in every method."]}, "run_times": ["ωB97X-D3(BJ) relaxations of a neutral species, with its vibrations, and its single points in four functionals and with spin–orbit coupling, and its ions at that structure, its Hartree–Fock orbitals and its dipole in small fields, in PySCF, 2 runs (4 to 5 atoms): 1,190 to 3,340 s each on 8 vCPUs (AMD EPYC).", "CCSD(T) in a quadruple-zeta basis, in PySCF, 12 runs (4 to 5 atoms): 178 to 6,402 s each on 16 vCPUs (AMD EPYC).", "search over the ions' shapes, conformers and spins, with the learned potential OrbMol-v2, 2 runs (4 to 5 atoms): 23 to 33 s each on 4 vCPUs (AMD EPYC).", "ωB97X-D3(BJ) relaxations of a cation, with its vibrations, and its single points in four functionals and with spin–orbit coupling, in PySCF, 3 runs (4 to 5 atoms): 526 to 3,590 s each on 8 vCPUs (AMD EPYC).", "ωB97X-D3(BJ) relaxations of an anion, with its vibrations, and its single points in four functionals and with spin–orbit coupling, in PySCF, 2 runs (4 to 5 atoms): 1,558 to 3,190 s each on 8 vCPUs (AMD EPYC).", "ωB97X-D3(BJ) relaxations of a neutral species, with its vibrations, and its single points in four functionals and with spin–orbit coupling, and its ions at that structure, its Hartree–Fock orbitals and its dipole in small fields, in PySCF (1 atoms): 18 s on 4 vCPUs (AMD EPYC).", "CCSD(T) in a quadruple-zeta basis, in PySCF, 3 runs (1 atoms): 13 to 16 s each on 4 vCPUs (AMD EPYC).", "ωB97X-D3(BJ) relaxations of a cation, with its vibrations, and its single points in four functionals and with spin–orbit coupling, in PySCF (1 atoms): 17 s on 4 vCPUs (AMD EPYC).", "ωB97X-D3(BJ) relaxations of an anion, with its vibrations, and its single points in four functionals and with spin–orbit coupling, in PySCF (1 atoms): 22 s on 4 vCPUs (AMD EPYC)."]}